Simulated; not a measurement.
{"formula": "HgBi2", "space_group": "P-3m1", "property": "electron–phonon coupling and superconductivity", "method": {"name": "An attempt at harmonic phonons and their coupling to the electrons by linear response in PBEsol, with spin–orbit coupling, and then at the isotropic Eliashberg equations, with an assumed μ* of 0.13, the conventional value (arXiv:cond-mat/9604124), which we take at the phonons' root mean square energy", "program": "dft"}, "notes": ["The second relaxation and the linear response have no dispersion forces.", "The second relaxation has no spin–orbit coupling.", "It's in PBEsol since we don't run r²SCAN's linear response with spin–orbit coupling."], "caution": "Some of these results are doubtful; see the notes after them.", "values": {"electron_phonon_coupling_lambda": null, "superconducting_temperature_K": null}, "structure": {"cell": {"a": 4.469, "c": 5.561}, "sites": [["Hg", "1a", 0, 0, 0], ["Bi", "2d", "1/3", "2/3", 0.3453]], "relaxed_in": "r²SCAN+rVV10", "starting_structure": "a calculated one, made by putting other elements into a structure from the Materials Project or the Crystallography Open Database and relaxing it with the learned potential PET-OMat"}, "ground_state": {"method": "r²SCAN+rVV10", "program": "dft", "energy_above_hull_meV_per_atom": 59, "magnetic_order": "none"}, "notes_on_the_results": {"notes": ["No value is given. Its phonons are all real on one set of meshes, but weren't settled on earlier ones, and no wider mesh has confirmed them. There were 3 runs, in which the phonons' mesh, the k-points and the Fermi surface's mesh stood for supercells of the following widths. At 13, 40 and 106 Å, a calculated phonon was imaginary, at 0.7i meV, and λ was 1.64. At 13, 53 and 106 Å, the softest phonons depended much on their interpolation, and λ was 1.96. At 16, 65 and 98 Å, λ was 1.65. No larger mesh was tried, by our limits on a calculation's memory and time.", "The run's numbers follow all the same. They may be far off.", "The DFT code relaxed the crystal again in PBEsol, where its volume is 3.9% smaller. Linear response gave its harmonic phonons and their coupling to the electrons, with spin–orbit coupling, on a mesh that stands for a supercell 16 Å wide. The electrons' smearing of 0.4 eV, with which the phonons were calculated, can hide a weak charge-density wave. For the sums over the Fermi surface, the phonons and their coupling were interpolated onto a much denser mesh.", "Coupling: λ = 1.65, with 0.45 states per eV per atom at PBEsol's Fermi level. The phonons that couple have a logarithmic mean of 2.1 meV and a root mean square of 4.7 meV, so λ⟨ω²⟩ = 37 meV². That product goes inversely as the mass of the atoms that move, so it weighs light atoms most, and compares the strength of scattering only between crystals of like masses. The highest phonon is 11.9 meV.", "Phonons under 2.1 meV give half of λ. Phonons this soft may be real, or too soft. In our test, r²SCAN gave Cd such phonons, and over twice its measured λ. By wavevector, the 29% of the zone that couples most strongly gives half. The three lowest of the 9 branches give 78%. By the atoms that move, Hg gives 0.53 and Bi gives 1.12.", "Transition: the isotropic Eliashberg equations give 3.4 K with an assumed repulsion of μ* = 0.13 at the phonons' root mean square energy, 4.0 K with 0.10 and 2.9 K with 0.16. McMillan's formula gives 2.8 K, and Allen and Dynes's 3.3 K.", "The anisotropic equations, which let the gap vary over the Fermi surface as it can in a clean crystal, and follow the density of states away from the Fermi level, give 3.4 K. At a quarter of that temperature, the middle 90% of the states at the Fermi level have gaps of 0.56 to 0.72 meV, a spread of 25% of their mean.", "The coupling makes the electrons 1 + λ = 2.65 times as heavy, and with that their heat capacity over the temperature is γ = 8.37 mJ/(mol K²) per formula unit. The bands alone give a plasma energy of E = 4.8 eV and a Fermi speed of v = 0.79 × 10⁶ m/s, in the mean over directions. Without defects, the London penetration depth is then ħc√(1 + λ)/E = 66 nm. Mitrović's fit gives a superconducting gap of Δ = 0.679 meV for the isotropic transition, and so a coherence length of ħv/(πΔ(1 + λ)) = 91.5 nm.", "With an eighth of the points on the mesh for the Fermi surface, λ comes out 16% higher, and the transition within 0.1 K. That is usually mostly the coarser mesh's own error, and no error bar. The full mesh's density of states is within 3% of the converged one. These numbers are from the run at 16, 65 and 98 Å. At q = (0.5, 0, 0.5) in the reciprocal axes of the cell that is given, where a distortion would double the primitive cell, the phonons are merely interpolated, so an instability there could be missed. Correcting the interpolated phonons on a finer mesh of k-points moves λ by an estimated 20%, so it is rougher than usual.", "Its λ is over 1.3, and one so large is often overstated. In our test, three compounds with one got about two to three times the λ that measurements give.", "The remaining notes are on the crystal's structure and ground state.", "Spin–orbit coupling takes the ground state's density of states at the Fermi level from 0.28 to 0.44 per eV per atom."], "on_the_method": {"known_error": "In our tests on 11 heavy superconductors it gave 0.4 to 3.4 times the measured transition temperatures, and typically 0.8 times. Those runs had passed the checks that this one failed."}}, "run_times": {"this_property": ["PBEsol single point (3 atoms, 100 k-points): 4 s on 4 vCPUs (AMD EPYC).", "PBEsol relaxation, 2 runs (3 atoms, 7 steps): 9 s (525 k-points) and 21 s (2,250 k-points) on 4 vCPUs (AMD EPYC).", "PBEsol+SOC DFPT electron–phonon coupling with its ground state, Boltzmann resistivity and Eliashberg equations, 3 runs (3 atoms): from 32 min (486 k-points, 18-point q-mesh, 9,216-point fine k- and q-mesh) to 56 min (2,304 k-points, 36-point q-mesh, 7,776-point fine k- and q-mesh) on 60 vCPUs (Intel Xeon), summing to 2.0 h.", "Together these used 122 vCPU-hours."]}}